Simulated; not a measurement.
{"formula": "MoSe6ICl6", "space_group": "P-1", "property": "magnetic ground state among collinear orders", "method": {"name": "r²SCAN+U+rVV10 (U = 2.7 eV on Mo)", "program": "dft", "known_error": "On oxides and halides with a U in our tests, it told rightly whether a magnet has a net moment or is an antiferromagnet in 158 of 184, missed measured ordered moments by 0.3 μB on average, and gave an order to 10 of 11 that really have none. Its competing phases and elements may have used any of our builds. Put on one zero, their energies agreed within 0.13 meV per atom in nine of ten, but about one magnetic run in fifty ended in another state."}, "notes": ["The moments are spins alone, and a site's is that within a sphere whose radius is about 0.4 of its atom's shortest bond. That holds only a third to three quarters of a 4d or 5d ion's spin.", "A label such as Cl2 counts that element's sites, in the structure's order.", "The values with spin–orbit coupling rest on a further run, with no atom moved and the spins started along c. All the others leave it out."], "caution": "Some of these results are doubtful; see the notes after them.", "structure": {"cell": {"a": 6.631, "b": 7.371, "c": 7.972, "alpha": 92.79, "beta": 98.57, "gamma": 94.92}, "sites": [["Mo", "1a", 0, 0, 0], ["Se", "2i", 0.3511, 0.7242, 0.6246], ["Se", "2i", 0.4323, 0.4798, 0.2252], ["Se", "2i", 0.4817, 0.2456, 0.6216], ["I", "1g", 0, 0.5, 0.5], ["Cl", "2i", 0.0934, 0.0164, 0.2963], ["Cl", "2i", 0.1297, 0.7161, 0.981], ["Cl", "2i", 0.3216, 0.1441, 0.9682]], "relaxed_in": "r²SCAN+U+rVV10 (U = 2.7 eV on Mo)", "starting_structure": "a guess, made by putting other elements into another crystal's structure, and relaxing or resizing it with learned potentials"}, "values": {"magnetic_order": "ferromagnetic", "kind_of_order_is_decided_in_this_method": false, "net_moment_μB_per_formula_unit": 1.0, "magnetisation_T": 0.03, "site_moments_μB": {"Mo": 0.9, "Cl2": -0.03}, "with_spin_orbit": {"sizes_of_spin_moments_μB": {"Mo": 0.9}, "net_spin_moment_μB_per_formula_unit": 1.0}, "without_it_on_the_same_k_points": {"sizes_of_spin_moments_μB": {"Mo": 0.9}, "net_spin_moment_μB_per_formula_unit": 1.0}, "list_of_orders": [{"order": "parallel spins", "energy_meV_per_magnetic_atom": 0}, {"order": "spins opposed in none of the Mo–Mo pairs at 6.63 Å, all at 7.37 Å and none at 7.97 Å", "energy_meV_per_magnetic_atom": 0.1}, {"order": "spins opposed in all of the Mo–Mo pairs at 6.63 Å, all at 7.37 Å and all at 7.97 Å", "energy_meV_per_magnetic_atom": 0.3}, {"order": "spins opposed in all of the Mo–Mo pairs at 6.63 Å, none at 7.37 Å and all at 7.97 Å", "energy_meV_per_magnetic_atom": 0.3}]}, "ground_state": {"method": "r²SCAN+U+rVV10", "program": "dft", "energy_above_hull_meV_per_atom": 47}, "notes_on_the_results": {"notes": ["By their coarse meshes of k-points, the list's energies can be several meV off.", "The lowest orders that were compared lie within 1 meV per magnetic atom of each other, so in this method the crystal would order only below about 10 K, if at all, unless other pairs of spins couple more strongly.", "The magnetic order is undecided, since the lowest states are too close to rank with confidence. One of them has opposed spins and no net moment, and the values are for another.", "This is the lowest state found from nine collinear starts. The list's distances and energies, per Mo, are from rougher runs with fewer k-points, on the structure relaxed from parallel spins. With the full k-points, and relaxed only where that promised a gain, the best other state lies 0.1 meV per Mo higher. The gap depends on the order: in r²SCAN+U+rVV10 and on the same k-points, another state, with opposed spins and no net moment, has a gap that is 0.07 eV wider. The list leaves out further states, from +0.3 up.", "The electrons with a U may settle in several states, and this is the lowest that a search found in this cell.", "The gap in r²SCAN+U+rVV10 may be too narrow, but a U on Mo or W can also open a gap in a crystal that is really a metal."]}}